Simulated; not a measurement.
{"formula": "AuTi4N2S", "space_group": "P-6m2", "property": "relaxed structure and formation energy", "method": {"name": "r²SCAN", "program": "dft", "known_error": "On compounds other than oxides and halides in our tests, it missed measured formation enthalpies by 0.06 eV per atom and volumes by 1.6% on average. Its competing phases and elements may have used any of our builds. Put on one zero, their energies agreed within 0.13 meV per atom in nine of ten, but about one magnetic run in fifty ended in another state."}, "notes": ["A learned potential took the relaxation's first steps, and DFT finished it. No distortion of lower symmetry was looked for, except any that an order of spins or orbitals brings, so the crystal may be unstable against one.", "The values with spin–orbit coupling rest on a further run, with no atom moved. All the others leave it out.", "The hull is built from a list of measured and predicted phases of these elements, in the same method. Most of those were relaxed by a learned potential and then loosely by DFT, which in a few left the potential's cell as it was.", "In our tests the cohesive energies of 22 transition metals missed by 0.4 eV per atom on average, and a compound carries its elements' errors in proportion.", "The states at the Fermi level are averaged over about 0.1 eV.", "A label such as Ti1 counts that element's sites, in the structure's order.", "Our list of phases has no other structure of this formula, so none was compared."], "values": {"formation_energy_eV_per_atom": -1.48, "energy_above_hull_meV_per_atom": 53, "cohesive_energy_eV_per_atom": 5.82, "band_gap_eV": 0.0, "states_at_fermi_level_per_eV_per_atom": 0.71, "unenhanced_sommerfeld_coefficient_mJ_per_K2_per_mol_of_atoms": 1.67, "density_g_per_cm3": 7.31, "volume_Å3_per_atom": 12.73, "magnetic_order": "none", "formation_energy_with_spin_orbit_eV_per_atom": -1.488, "band_gap_with_spin_orbit_eV": 0.0, "states_at_fermi_level_with_spin_orbit_per_eV_per_atom": 0.7, "dimensions_of_bonding": 3, "is_polar": false, "nearest_neighbours_Å": {"Ti–N": 2.08, "Ti–S": 2.47, "Au–Ti": 2.83}, "neighbours": {"Au": "6 Ti at 2.83 Å and 6 Au at 3.11 Å [anticuboctahedron]", "Ti1": "3 N at 2.13 Å, 3 S at 2.47 Å and 10 Ti (3 at 2.84, 6 at 3.11 and 1 at 3.40 Å) [TiN₃S₃ octahedron, angles 78 to 94°]", "Ti2": "3 N at 2.08 Å, 3 Au at 2.83 Å and 9 Ti (3 at 2.84 and 6 at 3.11 Å)", "N": "6 Ti (3 at 2.08 and 3 at 2.13 Å)", "S": "6 Ti at 2.47 Å"}, "lowest_mixture_of_other_formulas": [{"formula": "Ti6N5", "space_group": "C2/m", "share_of_atoms": 0.458, "formation_energy_eV_per_atom": -1.854, "structure_is_from": "Alexandria"}, {"formula": "TiS", "space_group": "P-6m2", "share_of_atoms": 0.25, "formation_energy_eV_per_atom": -1.651, "structure_is_from": "the Materials Project"}, {"formula": "Ti2AuN", "space_group": "Cmcm", "share_of_atoms": 0.167, "formation_energy_eV_per_atom": -1.259, "structure_is_from": "Alexandria"}, {"formula": "TiAu2", "space_group": "Cmcm", "share_of_atoms": 0.125, "formation_energy_eV_per_atom": -0.489, "structure_is_from": "our own calculations"}], "energy_above_that_mixture_meV_per_atom": 53}, "structure": {"cell": {"a": 3.107, "c": 12.183}, "sites": [["Au", "1a", 0, 0, 0], ["Ti", "2g", 0, 0, 0.3605], ["Ti", "2h", "1/3", "2/3", 0.1801], ["N", "2i", "2/3", "1/3", 0.2669], ["S", "1d", "1/3", "2/3", 0.5]], "relaxed_in": "r²SCAN", "before_relaxation": {"source": "a calculated one from the Open Quantum Materials Database", "space_group": "P-6m2", "cell": {"a": 3.107, "c": 12.265}, "sites": [["Au", "1a", 0, 0, 0], ["Ti", "2g", 0, 0, 0.3613], ["Ti", "2h", "1/3", "2/3", 0.1811], ["N", "2i", "2/3", "1/3", 0.2673], ["S", "1d", "1/3", "2/3", 0.5]]}}, "notes_on_the_results": {"notes": ["Through its 3 N and 3 S, Ti1 shares a face with 1 Ti, edges with 9 Ti, and corners with 9 Ti (Ti–N/S–Ti 137 to 178°). Through its 3 N, Ti2 shares edges with 3 Ti, and corners with 9 Ti (Ti–N–Ti 96 to 178°). That count leaves out Au.", "The formation energy is relative to fcc Au, ω-Ti (lower in r²SCAN than its usual form), N₂ molecules and orthorhombic S₈.", "No lower state came from starting with parallel or opposed spins."]}, "run_times": {"relaxation_and_ground_state": ["The learned potential PET-MAD, first guess at the structure, which DFT may not use (8 atoms): 11 s on 4 vCPUs (AMD EPYC).", "r²SCAN single point, 10 runs (8 atoms): from 7 s (363 k-points, light settings) to 23 s (363 k-points, spin-polarised, light settings) on 4 vCPUs (AMD EPYC), summing to 2.3 min.", "r²SCAN single point, 2 runs (16 atoms, 288 k-points, spin-polarised, light settings): 24 s each on 16 vCPUs (AMD EPYC).", "r²SCAN relaxation (8 atoms, 432 k-points, 6 steps): 15 s on 4 vCPUs (AMD EPYC).", "r²SCAN single point with band energies (8 atoms, 676 k-points, bands at 204 k-points): 26 s on 4 vCPUs (AMD EPYC).", "r²SCAN single point with density of states (8 atoms, 300 k-points, 2,400-point k-mesh for the density of states): 18 s on 4 vCPUs (AMD EPYC).", "r²SCAN+SOC single point with density of states (8 atoms, 300 k-points, 2,400-point k-mesh for the density of states): 20 s on 16 vCPUs (AMD EPYC).", "Together these used 32 vCPU-minutes."]}}